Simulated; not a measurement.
{"formula": "MgRuTaO6", "space_group": "P4_2nm", "property": "effective masses", "method": {"name": "r²SCAN without spin–orbit coupling or phonons, as the bare bands' conductivity masses, averaged over each edge's carriers at 300 K", "program": "The DFT code and BoltzTraP2 26.3.1"}, "notes": ["A carrier's mass is the harmonic mean over directions.", "The distance to the next band is the least at one k-point, among the states within 0.1 eV of the edge.", "Spin–orbit coupling on its heavy atoms can change the masses markedly.", "The moments are held in their order, which a real crystal may have lost at 300 K. Another order, even of nearly the same energy, can halve or double a heavy mass.", "The remaining notes are on the crystal's structure and ground state.", "The magnetic orders were compared without spin–orbit coupling, which is strong on Ru, and can change which is lowest.", "r²SCAN can choose the wrong magnetic order, or give one to a crystal that really has none."], "caution": "Some of these results are doubtful; see the notes after them.", "values": {"electron_mass_mₑ": 3.3, "electron_masses_by_direction_mₑ": {"in the ab plane": 2.9, "along c": 4.8}, "electron_density_of_states_mass_mₑ": 2.9, "effective_density_of_conduction_states_at_300_K_per_cm3": 1.2e+20, "distance_to_the_next_conduction_band_of_its_spin_eV": 0.06, "hole_mass_mₑ": 3.3, "hole_masses_by_direction_mₑ": {"in the ab plane": 3.0, "along c": 4.3}, "hole_density_of_states_mass_mₑ": 7.4, "effective_density_of_valence_states_at_300_K_per_cm3": 5e+20, "distance_to_the_next_valence_band_of_its_spin_eV": 0.02}, "structure": {"cell": {"a": 4.679, "c": 9.084}, "sites": [["Mg", "2a", 0, 0, 0], ["Ru", "2a", 0, 0, 0.331], ["Ta", "2a", 0, 0, 0.6683], ["O", "4c", 0.1886, 0.1886, 0.4959], ["O", "4c", 0.199, 0.199, 0.1752], ["O", "4c", 0.2049, 0.2049, 0.8234]], "relaxed_in": "r²SCAN", "starting_structure": "a calculated one from the Alexandria database"}, "ground_state": {"method": "r²SCAN", "program": "dft", "energy_above_hull_meV_per_atom": 35, "magnetic_order": "antiferromagnetic"}, "notes_on_the_results": {"notes": ["HSE06 puts a band edge in another valley, so the masses may differ from these.", "The gap of these bands, 1.12 eV, is well under HSE06's, 2.38, so their edges may be other states than the real ones, or have other shapes.", "The magnetic cell is twice as large as the crystal's primitive cell. That folds the bands, so the next band can be the same one, brought from another wavevector.", "The remaining notes are on the crystal's structure and ground state.", "Without a U, the gap in r²SCAN of a compound with moments on an open d shell can be several times too narrow."], "on_the_method": {"known_error": "We have no test on magnets or on bands as narrow as its electrons' and holes', whose masses depend strongly on the functional, and whose real carriers often hop as small polarons."}}, "run_times": {"this_property": ["r²SCAN single point with band energies, 6 runs (36 atoms, 100 k-points, spin-polarised): from 21 s (bands at 1 k-point) to 5.5 min (bands at 320 k-points) on 16 vCPUs (AMD EPYC), summing to 14 min.", "BoltzTraP2, band interpolation and Boltzmann transport (36 atoms, 22 bands, 210 irreducible k-points): 9 s on 4 vCPUs (AMD EPYC).", "Together these used 3.8 vCPU-hours."]}}